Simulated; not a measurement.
{"formula": "AgPd(IO3)3", "space_group": "P-1", "property": "relaxed structure and ground state", "method": {"name": "rev-vdW-DF2", "program": "VASP 6.6.1", "in_general": "The crystal is relaxed with density functional theory in VASP, a plane-wave PAW code, using rev-vdW-DF2, a nonlocal van der Waals functional, with spin. DFT starts from a learned potential's guess (PET-MAD or PET-OMat) where that lies near the starting structure, and from the starting structure too where the guess goes far. A few collinear magnetic orders are tried wherever a moment survives, and the relaxation keeps the starting symmetry unless such an order lowers it. All this is at 0 K, for perfectly ordered crystals, without zero-point energy, spin–orbit coupling or a Hubbard U. VASP gives the energies, forces and stresses, and our own optimiser moves the atoms and the cell, with the stress corrected for the finite cutoff."}, "values": {"volume_Å3_per_atom": 15.39, "density_g_per_cm3": 5.69, "formation_energy_eV_per_atom": -0.366, "band_gap_eV": 1.53, "least_direct_gap_eV": 1.59, "magnetic_order": "none"}, "structure": {"cell": {"a": 7.237, "b": 8.039, "c": 8.523, "alpha": 63.4, "beta": 76.53, "gamma": 82.71}, "sites": [["Ag", "2i", 0.3069, 0.161, 0.1643], ["Pd", "1a", 0, 0, 0], ["Pd", "1b", 0, 0, 0.5], ["I", "2i", 0.2553, 0.6418, 0.7665], ["I", "2i", 0.281, 0.2099, 0.5991], ["I", "2i", 0.3051, 0.707, 0.2152], ["O", "2i", 0.08, 0.2301, 0.7771], ["O", "2i", 0.1064, 0.8686, 0.7253], ["O", "2i", 0.1213, 0.237, 0.4423], ["O", "2i", 0.2141, 0.5613, 0.0069], ["O", "2i", 0.2792, 0.9326, 0.0109], ["O", "2i", 0.3196, 0.4564, 0.5079], ["O", "2i", 0.3399, 0.8287, 0.345], ["O", "2i", 0.4416, 0.3357, 0.8654], ["O", "2i", 0.4853, 0.76, 0.6859]], "relaxed_in": "rev-vdW-DF2", "starting_structure": "a measured one from the Crystallography Open Database", "before_relaxation": {"space_group": "P-1", "cell": {"a": 7.315, "b": 7.991, "c": 8.575, "alpha": 63.75, "beta": 76.59, "gamma": 82.27}, "sites": [["Ag", "2i", 0.3167, 0.1786, 0.1575], ["Pd", "1a", 0, 0, 0], ["Pd", "1b", 0, 0, 0.5], ["I", "2i", 0.2465, 0.644, 0.768], ["I", "2i", 0.2798, 0.2091, 0.603], ["I", "2i", 0.3058, 0.7156, 0.2144], ["O", "2i", 0.0791, 0.2238, 0.7721], ["O", "2i", 0.0894, 0.8586, 0.731], ["O", "2i", 0.1405, 0.2263, 0.4422], ["O", "2i", 0.2136, 0.5601, 0.0035], ["O", "2i", 0.2738, 0.9311, 0.0134], ["O", "2i", 0.3214, 0.4513, 0.5092], ["O", "2i", 0.325, 0.8335, 0.3455], ["O", "2i", 0.4461, 0.3266, 0.8576], ["O", "2i", 0.4625, 0.7641, 0.6871]]}}, "measured": ["Measured at 173 K: a = 7.315 Å, b = 7.991 Å, c = 8.575 Å, α = 63.75°, β = 76.59° and γ = 82.27° (Sun et al., Inorganic Chemistry, 2010; COD 4316839). The relaxed volume is 1.4% smaller. In the measured cell, the relaxed fractional coordinates put every atom within 0.17 Å of its measured place."], "notes_on_the_results": {"notes": ["Relaxed AgPd(IO₃)₃: space group P-1, 28 atoms in the primitive cell, 15.39 Å³ per atom, 5.69 g/cm³", "Neighbours: Ag has 7 O at 2.32 to 2.93 Å and 1 Pd at 3.04 Å [1 more O at 3.18 Å]. Pd1 has 6 O (2 at 1.99, 2 at 2.04 and 2 at 2.89 Å) [PdO₄ square]. Pd2 has 4 O (2 at 2.01 and 2 at 2.02 Å) and 2 Ag at 3.04 Å [PdO₄ square]. I1 and I2 have 3 O at 1.81 to 1.93 Å [IO₃ trigonal pyramid]. I3 has 4 O (2 at 1.85, 1 at 1.90 and 1 at 2.42 Å) [IO₃ trigonal pyramid]. O1 has 1 I at 1.89 Å and 1 Pd at 1.99 Å (I–O–Pd 118°). O2 has 1 I at 1.93 Å, 2 Pd at 2.02 and 2.89 Å and 1 Ag at 2.93 Å. O3 and O5 have 1 I at 1.89 to 1.90 Å, 1 Pd at 2.01 to 2.04 Å (I–O–Pd 111 to 114°) and 1 Ag at 2.72 to 2.74 Å. O4 has 1 I at 1.81 Å and 1 Ag at 2.93 Å (I–O–Ag 107°). O6 has 2 I at 1.81 and 2.42 Å (131° apart). O7, O8 and O9 have 1 I at 1.85 Å and 1 Ag at 2.32 to 2.48 Å (I–O–Ag 108 to 133°). The shortest Pd–I distance is 3.24 Å.", "The strongest bonds, judged by their lengths, form a three-dimensional network, which would be layers without the I–O bonds of 2.42 Å or more.", "Formation energy: −0.366 eV per atom, from fcc Ag (space group Fm-3m), fcc Pd (space group Fm-3m, ferromagnetic in rev-vdW-DF2, unlike the real metal), solid I₂ (space group Cmce) and O₂ molecules.", "Magnetism: no moments survive from a start with parallel spins.", "Band gap (rev-vdW-DF2): 1.53 eV, indirect, from the zone-boundary point k = (0, 0.5, 0) to the zone-boundary point k = (0.5, 0, 0.5). The least direct gap is 1.59 eV, at the zone-boundary point k = (0.5, 0, 0.5). Here k is in the reciprocal axes of the conventional cell."]}, "run_times": {"this_calculation": ["The learned potential PET-MAD, first guess at the structure, which DFT may not use (28 atoms): 18 s on 4 vCPUs (Intel Xeon).", "VASP, rev-vdW-DF2 single point, 2 runs (28 atoms): 3.4 min (12 k-points, spin-polarised, light settings) and 3.9 min (60 k-points) on 32 vCPUs.", "The learned potential PET-OMat, finite-difference Hessian to precondition DFT's relaxation (28 atoms): 13 s on 4 vCPUs (Intel Xeon).", "VASP, rev-vdW-DF2 relaxation (28 atoms, 12 k-points, 4 steps): 4.9 min on 32 vCPUs (Intel Xeon).", "VASP, rev-vdW-DF2 single point with band energies (28 atoms, 36 k-points, bands at 184 k-points): 22 min on 32 vCPUs (AMD EPYC).", "Together these used 18 vCPU-hours."]}}